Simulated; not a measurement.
{"formula": "LaMnC", "space_group": "P-1", "property": "altermagnetism and spin splitting", "method": {"name": "r²SCAN", "program": "dft", "known_error": "Its classing of a given order agreed with a second analysis for all 137 antiferromagnets in our tests, so it is as sure as the calculated order and structure."}, "notes": ["These values belong to the calculated collinear order, which may well not be the real one, and another order would have others.", "The remaining notes are on the crystal's structure and ground state.", "r²SCAN can give a metal moments that are too large, or that the real one lacks, and can choose the wrong order."], "caution": "The crystal's structure or ground state is in some doubt; see the notes after the results.", "values": {"is_altermagnet": false, "largest_spin_moment_within_a_sphere_μB": 1.98, "best_other_order_less_best_altermagnet_meV_per_magnetic_atom": -93}, "structure": {"cell": {"a": 3.833, "b": 6.314, "c": 9.305, "alpha": 88.88, "beta": 87.72, "gamma": 74.29}, "sites": [["La", "2i", 0.1072, 0.4418, 0.1698], ["La", "2i", 0.3692, 0.0554, 0.6706], ["Mn", "2i", 0.1917, 0.6258, 0.5311], ["Mn", "2i", 0.302, 0.8738, 0.0338], ["C", "2i", 0.1812, 0.1634, 0.948], ["C", "2i", 0.3291, 0.3396, 0.4453]], "relaxed_in": "r²SCAN", "starting_structure": "a calculated one from the Alexandria database"}, "ground_state": {"method": "r²SCAN", "program": "dft", "energy_above_hull_meV_per_atom": 78, "magnetic_order": "antiferromagnetic"}, "notes_on_the_results": {"notes": ["In the calculated order, spins are opposed in half of the Mn1–Mn1 pairs at 2.52 Å and in half of the Mn2–Mn2 pairs at 2.53 Å. An element's sites are numbered as they come in the structure. The real crystal's pattern can be another.", "It isn't an altermagnet, since a translation takes one spin's atoms to the other's, which makes the two spins' bands the same at every k-point. Of the orders that were searched, the best altermagnet lies 93 meV per Mn higher. That compares the best order of each sort on the structure and k-points of the search's rougher runs, and so leaves out what each gains by relaxing.", "The remaining notes are on the crystal's structure and ground state.", "The crystal's relaxation began in space group Pnma with 12 atoms in the primitive cell, and didn't keep that symmetry.", "Another structure of this formula, one from Alexandria in space group P4/nmm, lies 10 meV per atom below the crystal."]}}